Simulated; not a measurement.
{"formula": "K3Tl3ZnF8", "space_group": "R-3m", "property": "band gap", "method": {"name": "HSE06, without phonons or spin–orbit coupling, but for the values that name the coupling", "program": "dft", "known_error": "In our tests on ten halides of Tl or Pb, HSE06 without spin–orbit coupling missed the measured gap by 0.3 eV on average, either way."}, "notes": ["The change that spin–orbit coupling makes to the gap is from HSE06 made self-consistent with it.", "In our tests on five halides of Tl or Pb, HSE06's gap with the coupling was 0.4 to 1.0 eV narrower than the measured one.", "Coordinates of k are in the reciprocal axes of the conventional cell."], "structure": {"cell": {"a": 7.429, "c": 18.878}, "sites": [["K", "9d", 0.5, 0, 0.5], ["Tl", "9e", 0.5, 0, 0], ["Zn", "3b", 0, 0, 0.5], ["F", "6c", 0, 0, 0.2436], ["F", "18h", 0.1322, 0.8678, 0.5626]], "relaxed_in": "r²SCAN", "starting_structure": "a calculated one from the Alexandria database"}, "values": {"band_gap_eV": 4.71, "gap_type": "indirect, but nearly direct", "valence_top_at": "zone-boundary point k = (0, 0, 1.5)", "conduction_bottom_at": "zone-boundary point k = (0.5, 0, 0.5)", "least_direct_gap_eV": 4.73, "least_direct_gap_at": "zone-boundary point k = (0, 0, 1.5)", "band_gap_with_spin_orbit_eV": 4.52, "gap_type_with_spin_orbit": "direct, or nearly so", "least_direct_gap_with_spin_orbit_eV": 4.52}, "ground_state": {"method": "r²SCAN", "program": "dft", "energy_above_hull_meV_per_atom": 59, "band_gap_eV": 3.99, "band_gap_with_spin_orbit_eV": 3.8, "magnetic_order": "none"}, "run_times": {"this_property": ["HSE06 single point with band energies (15 atoms, 16 k-points, bands at 2 k-points): 20 s on 16 vCPUs (Intel Xeon).", "HSE06+SOC single point with band energies (15 atoms, 16 k-points, bands at 2 k-points): 2.0 min on 16 vCPUs (Intel Xeon).", "Together these used 38 vCPU-minutes."]}}